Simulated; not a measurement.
{"material": "amorphous Ti₀.₈Hf₀.₂O₂ on monolayer WSe₂", "family": "amorphous insulators on monolayer channels", "design": {"channel": "WSe2", "host": "Ti", "guest": "Hf", "share": 0.2, "nitrogen": 0}, "what": "one periodic stack of amorphous Ti₀.₈Hf₀.₂O₂ and monolayer WSe₂, with two interfaces", "formula": "Hf8Ti32W12H8O84Se24", "method": "A stack is periodic, with one perfect trigonal prismatic sheet of 12 formula units between the two faces of a film of the insulator. The film was melted and quenched alone by the learned potential PET-MAD, with every mass set to 25 u, and four hydrogens on each face, which extra anions balance (two H₂O in an oxide). Restraints kept it within 21 Å, the anions apart, and each hydrogen on an anion near its face. That potential, with D3's dispersion, laid the sheet on the film and set the stack's height. Then r²SCAN+rVV10 relaxed its atoms for up to about eight steps at Γ, and r²SCAN at one other k-point lined up the sheet and the film's middle by the potentials at their atoms. The insulator's edges are medians over 6 cells of the glass alone, which PET-MAD quenched and r²SCAN relaxed. They are from PBE0 with 1/ε∞ of exact exchange, in one snapshot of PET-MAD's zero-point and 300 K vibrations. The sheet is cut from the 2H crystal, as r²SCAN+rVV10 relaxes that. Its edges are the free sheet's in HSE06, each moved as spin–orbit coupling moves r²SCAN's. The code is our DFT code, but for the crystal, the spin–orbit shifts and the glass's ε∞, which are VASP's.", "check_against_measurements": {"summary": "This method failed its check, against 20 barriers for holes by photoemission on MoS₂ and WS₂ of one or more layers. A change of insulator was 1.31 eV off (root mean square), where 0.5 was allowed and predicting no change gives 1.28. The values were 1.0 eV off, and the worst, one each of TiO₂ and ZnO, 2.5 eV. Three changes of channel on silica were 0.95 eV off, against 0.57. Six conduction edges by internal photoemission were from 0.4 eV too low to 1.4 eV too high. These figures are from before hydrogen was tethered to the anions in the melt. The channel's gap, which the barrier for electrons subtracts, is unchecked, as are the density, the permittivity and the bonds.", "properties": {}}, "caveats": ["The barriers rest on the dipoles of the film's faces, which the potential and the assumed amount of hydrogen set, and the standard errors leave that out. The potential feels no long-range field, and nothing keeps a film unpolarised. So a stack's barriers are for the film's middle, between faces whose own can differ by 2 eV. An insulator that is grown on a sheet may meet it quite differently, and its screening of the sheet's gap isn't included.", "A stack has a gap if r²SCAN gives it over 0.3 eV at its one k-point. The others are averaged in, and the mean is unsound if they are the majority.", "By our own rule, a cell is partly crystallised if its cations' strongest Bragg peak is over half a perfect crystal's. Glassy ones have 0.15 to 0.4 of it, and some lie between.", "The hybrid's gaps of these glasses can miss those of real films by about 2 eV either way. Silica's is 9.9 eV against a measured 8.9 (Afanas'ev and Stesmans, 2000).", "The quick quench leaves defects in some films, such as molecules of water, or silicon with under four anions."], "this_stack": {"electron_barrier_ev": -0.236, "hole_barrier_ev": 3.28, "r2scan_gap_at_one_k_point_ev": 1.104}, "mean_of_all_stacks": {"electron_barrier_ev": -0.067, "hole_barrier_ev": 3.11, "percent_with_a_gap": 100.0}, "partly_crystallised": false, "strongest_bragg_peak_of_the_cations": 0.182, "closest_pair_across_without_hydrogen": {"atoms": "Se–O", "angstrom": 3.15}, "hydrogens_on_no_anion": 0, "oxygens_with_two_or_more_hydrogens": 1, "quench_ps": 15.0, "structure_from_learned_potential": {"lattice_angstrom": [[11.424, 0.0, 0.0], [-5.712, 9.894, 0.0], [0.0, 0.0, 23.443]], "sites_fractional": [["W", 0.1455, 0.6575, 0.0649], ["Se", 0.8142, 0.3256, 0.993], ["Se", 0.812, 0.3235, 0.135], ["W", 0.3108, 0.9889, 0.0634], ["Se", 0.9786, 0.6571, 0.9943], ["Se", 0.9785, 0.6573, 0.1357], ["W", 0.1463, 0.1581, 0.0642], ["Se", 0.8133, 0.8241, 0.9929], ["Se", 0.8123, 0.8246, 0.1351], ["W", 0.3131, 0.4918, 0.0649], ["Se", 0.98, 0.1581, 0.9931], ["Se", 0.9792, 0.1573, 0.1349], ["W", 0.4799, 0.8246, 0.064], ["Se", 0.1465, 0.4917, 0.9937], ["Se", 0.1455, 0.4907, 0.1357], ["W", 0.4795, 0.3263, 0.0634], ["Se", 0.1448, 0.9903, 0.9932], ["Se", 0.1466, 0.9912, 0.1351], ["W", 0.646, 0.6577, 0.0641], ["Se", 0.3123, 0.3263, 0.9938], ["Se", 0.3134, 0.3244, 0.1353], ["W", 0.8123, 0.9909, 0.0637], ["Se", 0.4792, 0.6576, 0.9932], ["Se", 0.4801, 0.6587, 0.1354], ["W", 0.6481, 0.1575, 0.063], ["Se", 0.3114, 0.822, 0.9936], ["Se", 0.3132, 0.825, 0.1352], ["W", 0.8123, 0.4908, 0.0647], ["Se", 0.479, 0.1571, 0.9932], ["Se", 0.4795, 0.1574, 0.1318], ["W", 0.979, 0.8241, 0.0646], ["Se", 0.6471, 0.4916, 0.9929], ["Se", 0.6452, 0.4907, 0.1351], ["W", 0.9793, 0.3243, 0.0643], ["Se", 0.6458, 0.9904, 0.9919], ["Se", 0.6464, 0.9919, 0.1348], ["Hf", 0.7998, 0.5325, 0.3325], ["O", 0.4113, 0.1452, 0.5601], ["O", 0.9981, 0.313, 0.744], ["Ti", 0.6831, 0.3548, 0.8245], ["O", 0.5817, 0.6466, 0.7831], ["Ti", 0.9259, 0.7754, 0.6089], ["O", 0.2213, 0.7135, 0.3876], ["O", 0.548, 0.9075, 0.6178], ["O", 0.6336, 0.2116, 0.8692], ["O", 0.9164, 0.3623, 0.6472], ["Ti", 0.7278, 0.717, 0.7349], ["O", 0.5639, 0.6735, 0.5438], ["O", 0.0009, 0.7315, 0.6726], ["Ti", 0.6724, 0.7462, 0.3674], ["Ti", 0.1651, 0.0836, 0.4081], ["Ti", 0.4783, 0.0545, 0.5999], ["O", 0.1221, 0.9541, 0.8385], ["O", 0.3101, 0.1625, 0.3598], ["O", 0.1823, 0.638, 0.6634], ["O", 0.0772, 0.7891, 0.569], ["O", 0.7051, 0.399, 0.6752], ["O", 0.8142, 0.1473, 0.4338], ["O", 0.876, 0.8568, 0.764], ["O", 0.6872, 0.2037, 0.5963], ["O", 0.3404, 0.9814, 0.7654], ["O", 0.5118, 0.1909, 0.2606], ["O", 0.9685, 0.1284, 0.8022], ["O", 0.7653, 0.4424, 0.2589], ["Ti", 0.4152, 0.7769, 0.3949], ["O", 0.2915, 0.1225, 0.4711], ["O", 0.3354, 0.7351, 0.5543], ["O", 0.8007, 0.9008, 0.3998], ["Ti", 0.5814, 0.4166, 0.4242], ["O", 0.7577, 0.0987, 0.6881], ["Hf", 0.3479, 0.1613, 0.7297], ["O", 0.5897, 0.6082, 0.4197], ["Ti", 0.2142, 0.8568, 0.8378], ["O", 0.021, 0.9694, 0.4768], ["Ti", 0.4786, 0.4703, 0.8], ["O", 0.6079, 0.4516, 0.5203], ["O", 0.7526, 0.6601, 0.6489], ["Ti", 0.3435, 0.4225, 0.666], ["O", 0.8166, 0.6901, 0.5431], ["O", 0.3044, 0.931, 0.3052], ["O", 0.7802, 0.9663, 0.5162], ["O", 0.0981, 0.5272, 0.5501], ["O", 0.0096, 0.9588, 0.6017], ["O", 0.1564, 0.9801, 0.7146], ["Hf", 0.15, 0.9872, 0.5328], ["Ti", 0.3585, 0.727, 0.6322], ["O", 0.4116, 0.3855, 0.4501], ["Ti", 0.033, 0.0202, 0.7574], ["O", 0.2562, 0.8931, 0.4958], ["O", 0.8736, 0.405, 0.3743], ["O", 0.3157, 0.9153, 0.6265], ["Ti", 0.1604, 0.714, 0.5285], ["O", 0.6523, 0.1667, 0.349], ["O", 0.9619, 0.2612, 0.5436], ["O", 0.4073, 0.8221, 0.7072], ["O", 0.1847, 0.1809, 0.5552], ["Ti", 0.1515, 0.3204, 0.7885], ["O", 0.0183, 0.6401, 0.4753], ["Ti", 0.1167, 0.4009, 0.515], ["O", 0.1121, 0.6942, 0.8765], ["O", 0.6615, 0.8127, 0.6938], ["Ti", 0.0321, 0.565, 0.8202], ["Ti", 0.8585, 0.5558, 0.6969], ["O", 0.4624, 0.4253, 0.6051], ["O", 0.5274, 0.0122, 0.5216], ["O", 0.124, 0.4536, 0.324], ["O", 0.0092, 0.6436, 0.3275], ["O", 0.9966, 0.0885, 0.6937], ["O", 0.209, 0.1901, 0.7747], ["O", 0.8066, 0.3606, 0.4909], ["Ti", 0.4258, 0.0503, 0.4719], ["Ti", 0.8904, 0.0313, 0.4507], ["O", 0.3144, 0.4106, 0.835], ["O", 0.5938, 0.389, 0.3513], ["O", 0.3015, 0.4473, 0.5207], ["O", 0.769, 0.5353, 0.4268], ["O", 0.5587, 0.2277, 0.4396], ["O", 0.5094, 0.2266, 0.7825], ["O", 0.0567, 0.155, 0.4105], ["Ti", 0.105, 0.1631, 0.6301], ["O", 0.5079, 0.7858, 0.4598], ["O", 0.9772, 0.5183, 0.7366], ["O", 0.8617, 0.4749, 0.8443], ["O", 0.8594, 0.5034, 0.5773], ["O", 0.1518, 0.3471, 0.6349], ["Ti", 0.8443, 0.5509, 0.5016], ["Ti", 0.7004, 0.2431, 0.6766], ["O", 0.5856, 0.437, 0.8465], ["Ti", 0.7566, 0.2584, 0.4201], ["Hf", 0.2099, 0.8324, 0.7011], ["O", 0.4019, 0.5982, 0.6468], ["O", 0.6383, 0.9913, 0.78], ["O", 0.5115, 0.1308, 0.6762], ["Ti", 0.834, 0.1526, 0.7589], ["O", 0.0818, 0.4331, 0.442], ["O", 0.27, 0.2133, 0.6592], ["O", 0.7771, 0.5832, 0.7548], ["Hf", 0.4464, 0.1138, 0.3369], ["Ti", 0.4351, 0.5717, 0.4652], ["O", 0.5334, 0.7828, 0.3434], ["O", 0.3378, 0.5839, 0.4111], ["O", 0.3832, 0.9354, 0.8682], ["Ti", 0.634, 0.578, 0.5761], ["Ti", 0.8542, 0.3374, 0.5669], ["O", 0.1511, 0.7336, 0.7767], ["Ti", 0.5949, 0.9182, 0.7013], ["Ti", 0.1581, 0.8107, 0.3455], ["Hf", 0.3819, 0.3083, 0.531], ["O", 0.4319, 0.9657, 0.4062], ["Ti", 0.0735, 0.4455, 0.6857], ["Hf", 0.5199, 0.0608, 0.8127], ["O", 0.1076, 0.4495, 0.8377], ["O", 0.7449, 0.2542, 0.7635], ["O", 0.3166, 0.1874, 0.885], ["Hf", 0.5916, 0.8702, 0.5355], ["Ti", 0.0683, 0.5185, 0.3804], ["O", 0.2373, 0.4425, 0.7304], ["O", 0.4395, 0.3888, 0.7268], ["O", 0.7528, 0.6816, 0.3228], ["O", 0.0993, 0.909, 0.3796], ["H", 0.4611, 0.1455, 0.227], ["H", 0.1569, 0.3933, 0.3339], ["H", 0.7067, 0.1977, 0.3149], ["H", 0.6771, 0.3637, 0.252], ["H", 0.3136, 0.2659, 0.8703], ["H", 0.1784, 0.4883, 0.8662], ["H", 0.1826, 0.0422, 0.8566], ["H", 0.4115, 0.216, 0.8862]]}, "structure_after_r2scan": {"lattice_angstrom": [[11.424, 0.0, 0.0], [-5.712, 9.894, 0.0], [0.0, 0.0, 23.443]], "sites_fractional": [["W", 0.0971, 0.6052, 0.0654], ["Se", 0.7662, 0.2733, 0.9941], ["Se", 0.764, 0.2716, 0.1369], ["W", 0.2617, 0.9359, 0.0644], ["Se", 0.9297, 0.6041, 0.994], ["Se", 0.9306, 0.6057, 0.1367], ["W", 0.0975, 0.1048, 0.0652], ["Se", 0.7637, 0.7713, 0.9936], ["Se", 0.7642, 0.7717, 0.1364], ["W", 0.2638, 0.4394, 0.0658], ["Se", 0.9308, 0.1055, 0.994], ["Se", 0.9307, 0.1046, 0.1364], ["W", 0.4311, 0.7726, 0.0653], ["Se", 0.0974, 0.4389, 0.9942], ["Se", 0.097, 0.439, 0.137], ["W", 0.4306, 0.2736, 0.0651], ["Se", 0.0967, 0.9381, 0.9932], ["Se", 0.0971, 0.9377, 0.1363], ["W", 0.5976, 0.605, 0.0652], ["Se", 0.263, 0.2737, 0.9946], ["Se", 0.2638, 0.2719, 0.1367], ["W", 0.7638, 0.938, 0.065], ["Se", 0.4306, 0.6052, 0.9941], ["Se", 0.4314, 0.606, 0.1367], ["W", 0.6, 0.1056, 0.0647], ["Se", 0.2639, 0.7702, 0.9939], ["Se", 0.2638, 0.7717, 0.1366], ["W", 0.7638, 0.4382, 0.0657], ["Se", 0.4313, 0.1051, 0.9948], ["Se", 0.4295, 0.1032, 0.1338], ["W", 0.9305, 0.7717, 0.0649], ["Se", 0.5979, 0.4387, 0.9938], ["Se", 0.5969, 0.4386, 0.1368], ["W", 0.931, 0.2722, 0.0656], ["Se", 0.5978, 0.9383, 0.9933], ["Se", 0.598, 0.9389, 0.1365], ["Hf", 0.8161, 0.5464, 0.3323], ["O", 0.4234, 0.1588, 0.5596], ["O", 0.0142, 0.3278, 0.7427], ["Ti", 0.6898, 0.3578, 0.8244], ["O", 0.5944, 0.663, 0.7829], ["Ti", 0.9409, 0.7901, 0.6078], ["O", 0.238, 0.7323, 0.389], ["O", 0.5587, 0.9228, 0.6175], ["O", 0.6413, 0.2151, 0.869], ["O", 0.9306, 0.3775, 0.6466], ["Ti", 0.7375, 0.7322, 0.7339], ["O", 0.5785, 0.6889, 0.5432], ["O", 0.0169, 0.7462, 0.6709], ["Ti", 0.6881, 0.7605, 0.3672], ["Ti", 0.183, 0.1032, 0.4077], ["Ti", 0.4915, 0.0679, 0.5992], ["O", 0.1192, 0.9658, 0.8325], ["O", 0.3248, 0.1829, 0.359], ["O", 0.196, 0.652, 0.6629], ["O", 0.0898, 0.8013, 0.5666], ["O", 0.7199, 0.4164, 0.6745], ["O", 0.8292, 0.1625, 0.4342], ["O", 0.8842, 0.8762, 0.7615], ["O", 0.7005, 0.2176, 0.5965], ["O", 0.3479, 0.9957, 0.7651], ["O", 0.5252, 0.2087, 0.2589], ["O", 0.9838, 0.1455, 0.8014], ["O", 0.7796, 0.4541, 0.2599], ["Ti", 0.4325, 0.7929, 0.3943], ["O", 0.3073, 0.138, 0.4704], ["O", 0.3495, 0.7498, 0.5535], ["O", 0.816, 0.914, 0.4009], ["Ti", 0.5944, 0.4299, 0.4225], ["O", 0.7705, 0.113, 0.6879], ["Hf", 0.3624, 0.1764, 0.7294], ["O", 0.6044, 0.6224, 0.4193], ["Ti", 0.2109, 0.8649, 0.8382], ["O", 0.0359, 0.9873, 0.4783], ["Ti", 0.4901, 0.4856, 0.8007], ["O", 0.6233, 0.4665, 0.5206], ["O", 0.766, 0.6774, 0.6473], ["Ti", 0.3571, 0.438, 0.6677], ["O", 0.8309, 0.7038, 0.5419], ["O", 0.3218, 0.9515, 0.3063], ["O", 0.7941, 0.9818, 0.517], ["O", 0.1123, 0.543, 0.5502], ["O", 0.0264, 0.9734, 0.6017], ["O", 0.1694, 0.9958, 0.7122], ["Hf", 0.1668, 0.0035, 0.533], ["Ti", 0.3705, 0.7402, 0.6314], ["O", 0.4273, 0.4011, 0.4507], ["Ti", 0.0474, 0.0329, 0.757], ["O", 0.2707, 0.9085, 0.4945], ["O", 0.8899, 0.4199, 0.3744], ["O", 0.327, 0.9296, 0.6256], ["Ti", 0.175, 0.7303, 0.5255], ["O", 0.6682, 0.1821, 0.3481], ["O", 0.9766, 0.2762, 0.5431], ["O", 0.4178, 0.838, 0.7069], ["O", 0.2015, 0.1966, 0.5553], ["Ti", 0.1638, 0.3323, 0.7898], ["O", 0.0302, 0.6514, 0.4738], ["Ti", 0.1326, 0.4181, 0.5154], ["O", 0.1036, 0.7054, 0.876], ["O", 0.6707, 0.8274, 0.6923], ["Ti", 0.0392, 0.5752, 0.82], ["Ti", 0.8753, 0.5724, 0.6969], ["O", 0.478, 0.4426, 0.605], ["O", 0.5419, 0.0274, 0.521], ["O", 0.1433, 0.4773, 0.3245], ["O", 0.025, 0.6605, 0.3302], ["O", 0.0132, 0.1067, 0.6927], ["O", 0.2226, 0.2049, 0.7736], ["O", 0.8191, 0.3736, 0.4908], ["Ti", 0.4414, 0.0662, 0.4705], ["Ti", 0.9065, 0.0462, 0.4514], ["O", 0.3245, 0.4208, 0.8356], ["O", 0.6056, 0.398, 0.3501], ["O", 0.3176, 0.4642, 0.5203], ["O", 0.7809, 0.5466, 0.4257], ["O", 0.5732, 0.2426, 0.4384], ["O", 0.5285, 0.2347, 0.7793], ["O", 0.0709, 0.171, 0.411], ["Ti", 0.1189, 0.1802, 0.6297], ["O", 0.5265, 0.8049, 0.4592], ["O", 0.9909, 0.5324, 0.7362], ["O", 0.8688, 0.4806, 0.842], ["O", 0.8724, 0.5166, 0.5763], ["O", 0.1676, 0.3652, 0.6337], ["Ti", 0.8557, 0.5637, 0.5014], ["Ti", 0.713, 0.2597, 0.6772], ["O", 0.5973, 0.4474, 0.8429], ["Ti", 0.7717, 0.2733, 0.4195], ["Hf", 0.2251, 0.8476, 0.7013], ["O", 0.4168, 0.6143, 0.647], ["O", 0.6456, 0.0078, 0.7794], ["O", 0.524, 0.1458, 0.6747], ["Ti", 0.8478, 0.1687, 0.7584], ["O", 0.0987, 0.4516, 0.4426], ["O", 0.2851, 0.2326, 0.6599], ["O", 0.7982, 0.6083, 0.7534], ["Hf", 0.4651, 0.1383, 0.3356], ["Ti", 0.4524, 0.5896, 0.4661], ["O", 0.5494, 0.7962, 0.3428], ["O", 0.3554, 0.6028, 0.412], ["O", 0.3776, 0.9366, 0.8688], ["Ti", 0.6481, 0.5931, 0.5766], ["Ti", 0.8671, 0.3494, 0.5664], ["O", 0.1632, 0.7463, 0.777], ["Ti", 0.6057, 0.9343, 0.7012], ["Ti", 0.1766, 0.8303, 0.3461], ["Hf", 0.3989, 0.3249, 0.5314], ["O", 0.4492, 0.9831, 0.4057], ["Ti", 0.0882, 0.4592, 0.6851], ["Hf", 0.52, 0.0641, 0.8157], ["O", 0.1205, 0.4652, 0.8373], ["O", 0.7666, 0.2756, 0.7612], ["O", 0.3338, 0.1835, 0.8745], ["Hf", 0.606, 0.8861, 0.5355], ["Ti", 0.0837, 0.5378, 0.3812], ["O", 0.2533, 0.4557, 0.7304], ["O", 0.4567, 0.4044, 0.7278], ["O", 0.7679, 0.6947, 0.3233], ["O", 0.1178, 0.9271, 0.3819], ["H", 0.4793, 0.1582, 0.2251], ["H", 0.1771, 0.4169, 0.3332], ["H", 0.7224, 0.2127, 0.3138], ["H", 0.6925, 0.3756, 0.2506], ["H", 0.3362, 0.2699, 0.8721], ["H", 0.1861, 0.5, 0.868], ["H", 0.1789, 0.0506, 0.8532], ["H", 0.3838, 0.1873, 0.9086]]}, "definitions": "The barrier for holes is the channel's valence edge less the insulator's, and that for electrons is the insulator's conduction edge less the channel's. By our own rule, the glass's valence edge passes over one filled level for every 20 anions, which in oxides usually puts it 0.2 to 0.7 eV under the highest, and with nitrogen can put it further. Its conduction edge passes over up to as many empty levels that are spread over fewer than ten atoms.", "run_times": ["r²SCAN and HSE06 on the channel in our DFT code, 2 runs (3 to 12 atoms): 24 to 45 s each on 16 vCPUs (AMD EPYC, Intel Xeon).", "melt, quench and vibrations of the glass with PET-MAD, 6 runs (105 atoms): 1,801 to 2,863 s each on 4 vCPUs (AMD EPYC).", "r²SCAN relaxation of the glass in our DFT code, 6 runs (105 atoms): 238 to 705 s each on 16 vCPUs (AMD EPYC, Intel Xeon).", "levels of the glass in our DFT code, once with HSE06 and twice with dielectric-dependent PBE0, 6 runs (105 atoms): 349 to 1,155 s each on 16 vCPUs (AMD EPYC, Intel Xeon).", "melt and quench of the film with PET-MAD, 16 runs (132 atoms): 1,188 to 2,340 s each on 4 vCPUs (AMD EPYC, Intel Xeon).", "relaxation of the sheet on the film with PET-MAD and D3, 16 runs (168 atoms): 568 to 807 s each on 4 vCPUs (AMD EPYC).", "r²SCAN+rVV10 relaxation of the stack in our DFT code, 16 runs (168 atoms): 85 to 200 s each on 16 vCPUs (AMD EPYC, Intel Xeon)."]}